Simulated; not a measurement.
{"formula": "Sc2CrFe3", "space_group": "P6_3/mmc", "property": "orbital make-up of the electronic states", "method": {"name": "r²SCAN, with Löwdin's projections of the states", "program": "our DFT code", "known_error": "In our tests on 61 crystals, our DFT code and VASP agreed within 0.05 eV on a centre and 1 point on a share nine times in ten, but another choice of orbitals often changes a share by 10 to 60% of itself, and typically moves a centre by 0.1 eV, or by 0.3 for an early metal's d and 0.7 for a metal's p."}, "notes": ["Our DFT code projects the states on free atoms' orbitals, made orthogonal by Löwdin's method, and our own script averages over energy, so counts and shares are approximate.", "A shell's centre is the mean energy of the middle 80% of its filled states, over all its element's atoms, and its marks are the means around their 10% and 90% points. Its count includes its share of the bonds, so a formally empty shell has one too.", "Energies are from the Fermi level, and states are counted down to −12 eV, or −17 for Sc 3d and Cr 3d. A shell may have gaps between its marks, so its centre is a mean and needn't be a level. Weight in a distant band can pull a mark far out, and the centre too.", "Densities of states are of both spins, and are converged to about 5%, except beside narrow peaks and in dips. Those at the Fermi level are averaged over about 0.1 eV, so beside a steep edge they take in its tail.", "The rest of the states lies in shells that aren't named, such as most elements' outer s, or in no orbital, as between the atoms. Most metals' empty p shells aren't projected on, so their neighbours' counts and shares take in part of that weight.", "The d shell of Sc is wide enough to take in part of the neighbours' states, so its weight in the filled states and at the Fermi level can be too high.", "The remaining notes are on the crystal's structure and ground state.", "r²SCAN puts the magnetic metals Cr, Fe and Co too low in energy beside many of their compounds, so one that has been made can seem unstable, most of all where that element is among its competing phases.", "r²SCAN can give a metal moments that are too large, or that the real one lacks, and can choose the wrong order."], "structure": {"cell": {"a": 5.04, "c": 8.215}, "sites": [["Sc", "4f", "1/3", "2/3", 0.0647], ["Cr", "2a", 0, 0, 0], ["Fe", "6h", 0.8274, 0.6548, 0.25]], "relaxed_in": "r²SCAN", "starting_structure": "a calculated one from the Alexandria database"}, "values": {"filled_shells": {"Sc 3d": {"electrons_per_atom": 1.9, "centre_eV": -1.71, "lower_mark_eV": -3.9, "upper_mark_eV": -0.3}, "Cr 3d": {"electrons_per_atom": 5.1, "centre_eV": -2.47, "lower_mark_eV": -3.6, "upper_mark_eV": -0.8}, "Fe 3d": {"electrons_per_atom": 6.7, "centre_eV": -2.54, "lower_mark_eV": -4.0, "upper_mark_eV": -0.8}}, "states_at_the_fermi_level_per_eV_per_atom": 0.7, "mean_states_per_eV_per_atom_in_ranges_from_the_fermi_level": {"−1.5 to 0 eV": 1.08, "−0.3 to 0 eV": 0.77, "0 to 0.3 eV": 0.88, "0 to 1.5 eV": 1.08}, "shares_at_the_fermi_level_percent": {"Fe 3d": 42, "Sc 3d": 27, "Cr 3d": 19, "the rest": 12}, "states_at_the_fermi_level_per_eV_per_atom_of_its_element": {"Sc 3d": 0.58, "Cr 3d": 0.78, "Fe 3d": 0.58}}, "ground_state": {"method": "r²SCAN", "program": "our DFT code", "energy_above_hull_meV_per_atom": 85, "magnetic_order": "ferrimagnetic"}, "notes_on_the_results": {"notes": ["Within 1.5 eV of the Fermi level the density of states, per eV and atom and averaged over about 0.1 eV, is highest (1.74) at the upper end of that range. Within 1.5 eV of the Fermi level it is lowest (0.63) at −0.35 eV."]}, "run_times": {"this_property": ["Our DFT code, r²SCAN single point with density of states (12 atoms, 320 k-points, 1,800-point k-mesh for the density of states, spin-polarised): 39 s on 16 vCPUs (AMD EPYC)."]}}